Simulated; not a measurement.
{"formula": "Ca5Cu2Cd", "space_group": "I4/mcm", "property": "orbital make-up of the electronic states", "method": {"name": "r²SCAN, with Löwdin's projections of the states", "program": "our DFT code", "known_error": "In our tests on 61 crystals, our DFT code and VASP agreed within 0.05 eV on a centre and 1 point on a share nine times in ten, but another choice of orbitals often changes a share by 10 to 60% of itself, and typically moves a centre by 0.1 eV, or by 0.3 for an early metal's d and 0.7 for a metal's p."}, "notes": ["Our DFT code projects the states on free atoms' orbitals, made orthogonal by Löwdin's method, and our own script averages over energy, so counts and shares are approximate.", "A shell's centre is the mean energy of the middle 80% of its filled states, over all its element's atoms, and its marks are the means around their 10% and 90% points. Its count includes its share of the bonds, so a formally empty shell has one too.", "In our tests against measurement (in arXiv:1505.05245 and arXiv:2007.11150), r²SCAN put the d states of Zn and Cd 1.6 to 3.2 eV too high.", "Energies are from the Fermi level, and states are counted down to −12 eV, or −17 for Cd 4d. A shell may have gaps between its marks, so its centre is a mean and needn't be a level. Weight in a distant band can pull a mark far out, and the centre too.", "Densities of states are of both spins, and are converged to about 5%, except beside narrow peaks and in dips. Those at the Fermi level are averaged over about 0.1 eV, so beside a steep edge they take in its tail.", "The empty d shell of Ca is projected on for the shares, and not for the counts.", "The d shell of Ca is wide enough to take in part of the neighbours' states, so its weight at the Fermi level can be too high."], "caution": "Some of these results are doubtful; see the notes after them.", "structure": {"cell": {"a": 7.893, "c": 14.735}, "sites": [["Ca", "4c", 0, 0, 0], ["Ca", "16l", 0.1696, 0.6696, 0.1394], ["Cu", "8h", 0.3895, 0.8895, 0], ["Cd", "4a", 0, 0, 0.25]], "relaxed_in": "r²SCAN", "starting_structure": "a calculated one from the Materials Project"}, "values": {"filled_shells": {"Cu 3d": {"electrons_per_atom": 9.9, "centre_eV": -2.99, "lower_mark_eV": -3.4, "upper_mark_eV": -2.6}, "Cd 4d": {"electrons_per_atom": 10.0, "centre_eV": -8.89, "lower_mark_eV": -8.9, "upper_mark_eV": -8.8}}, "states_at_the_fermi_level_per_eV_per_atom": 0.65, "mean_states_per_eV_per_atom_in_ranges_from_the_fermi_level": {"−1.5 to 0 eV": 0.5, "−0.3 to 0 eV": 0.62, "0 to 0.3 eV": 0.66, "0 to 1.5 eV": 0.86}, "shares_at_the_fermi_level_percent": {"Ca 3d": 53, "Cu 3d": 2, "the rest": 45}, "states_at_the_fermi_level_per_eV_per_atom_of_its_element": {"Ca 3d": 0.55, "Cu 3d": 0.045, "Cd 4d": 0.006}}, "ground_state": {"method": "r²SCAN", "program": "our DFT code", "energy_above_hull_meV_per_atom": 0, "magnetic_order": "none"}, "notes_on_the_results": {"notes": ["Within 1.5 eV of the Fermi level the density of states, per eV and atom and averaged over about 0.1 eV, is highest (1.28) at +1.05 eV. It stays above half of that from +0.12 to +1.28 eV. Within 1.5 eV of the Fermi level it is lowest (0.26) at +1.40 eV.", "The rest of the states lies in shells that aren't named, such as most elements' outer s, or in no orbital, as between the atoms. At the Fermi level it is so large that the named shells are a poor description. Most metals' empty p shells aren't projected on, so their neighbours' counts and shares take in part of that weight."]}, "run_times": {"this_property": ["Our DFT code, r²SCAN single point with density of states, 2 runs (16 atoms, 5×5×5 k-mesh, 10×10×10 k-mesh for the density of states): 42 s each on 16 vCPUs (AMD EPYC).", "Of these, the runs added for the analysis of the shells (methods run: r²SCAN) used 11 vCPU-minutes.", "Of these, the runs added for the analysis of the Fermi level (methods run: r²SCAN) used 11 vCPU-minutes.", "A calculation may also rest on runs that weren't added for it."]}}